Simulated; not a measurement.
{"formula": "AsSeI", "space_group": "P2_1/c", "property": "the gap in a hybrid that is tuned to an exact condition in this crystal", "method": {"name": "an optimally tuned hybrid, starting from the crystal as relaxed in r²SCAN+rVV10", "program": "Our DFT code; Quantum ESPRESSO 7.5 and the patched development version 8.0dev_s227 for the tuning; Wannier90 4.0.3", "run_in": "an optimally tuned hybrid with spin–orbit coupling", "in_general": "It is a PBE-based variant of Wing et al.'s hybrid (arXiv:2012.03278). Exact exchange has a share 1/ε∞ at long range. At short range it is tuned until removing an electron from a valence Wannier function costs its level's depth. Elements beyond Ni bring spin–orbit coupling. On 16 simple solids' measured cells, ours missed measured gaps by 0.13 eV on average, 0.4 at worst, allowing for omitted zero-point motion. Quantum ESPRESSO gives the energies, Wannier90 the function, pydefect the images' term and our DFT code the bands. Our own scripts find the share and the function's level and spread, and take spin–orbit coupling and off-mesh edges from a simpler hybrid.", "caveats": ["With r²SCAN's permittivity in place of a hybrid's, this version's gaps lay 0.1 eV under the published method's on average in 16 solids, and 0.3 eV under at most."]}, "notes": ["The crystal as relaxed in r²SCAN+rVV10 was calculated, with no atom moved, in a hybrid based on PBE whose share of exact exchange changes smoothly with the distance between electrons, from one value to another, and is half-way at 1.3 Å. That distance, set by a range parameter of 0.2 per bohr, is held fixed. Quantum ESPRESSO and Wannier90 tuned the share, and our DFT code gave the bands."], "caution": "Some of these results are doubtful; see the notes after them.", "structure": {"cell": {"a": 8.903, "b": 4.097, "c": 13.001, "beta": 130.51}, "sites": [["As", "4e", 0.2207, 0.1269, 0.3616], ["Se", "4e", 0.0882, 0.5458, 0.1853], ["I", "4e", 0.3587, -0.0036, 0.0808]], "relaxed_in": "r²SCAN+rVV10", "starting_structure": "a measured one from the Crystallography Open Database"}, "values": {"band_gap_by_the_optimally_tuned_hybrid_in_eV": 2.27, "excess_of_the_least_direct_gap_over_the_band_gap_by_the_optimally_tuned_hybrid_in_eV": 0.05, "tuned_share_of_exact_exchange_at_short_range_in_%": 32.6, "spread_of_the_Wannier_function_that_it's_tuned_on_in_Å²": 2.72}, "notes_on_the_results": {"notes": ["At long range the share is 11.4%, the inverse of the electronic permittivity, which by perturbation theory in r²SCAN is 8.76, the mean of the principal values 5.77, 9.56 and 10.95. One share is a rough description of screening that differs so much by direction.", "The share at short range was tuned on a Wannier function of the topmost isolated valence bands (6 per formula unit). Of the functions nearest to I, which make up 50% of the levels near the valence top, it had the highest mean level in a first trial. Its centre is at I, and its spread is 2.72 Å². The functions nearest to Se make up 50%, and tuning on one of them could move the gap by a few tenths of an eV or more.", "In exact theory, taking an electron out of the highest filled level costs just that level's depth. A solid's bands are too spread out to show whether a hybrid obeys this, so it is asked of the function. In a cell of 36 atoms, with 0.24 eV added for the hole's periodic images, taking the electron out cost 0.13 eV more than the depth at a share of 25%, and 0.01 eV more than the depth at a share of 32%. A straight line through those gives the tuned share, 32.6%. An error of a tenth in the images' term would move that by 1.4 points.", "Band gap in the tuned hybrid, with spin–orbit coupling: 2.27 eV, indirect, from a point near k = (0.2, 0, −0.27) to a point near k = (0.52, 0, −0.09). The least direct gap is 2.33 eV, at a point near k = (0.52, 0, −0.09). Without the coupling the band gap is 2.33 eV. The change that the coupling makes was found on a coarser k-mesh. Here k is in the reciprocal axes of the conventional cell."]}, "run_times": {"this_calculation": ["Our DFT code, r²SCAN DFPT permittivity and Born charges with their ground state (12 atoms, 40 k-points, 432-point k-mesh for the field's response in a reduced basis): 12 min on 16 vCPUs (Intel Xeon).", "pydefect, image-charge correction: 2 s on 4 vCPUs (Intel Xeon).", "Our DFT code, PBE-based global hybrid single point with band energies, 2 runs (12 atoms, bands at 3 k-points): 1.7 min (30 k-points) and 1.9 min (18 k-points) on 16 vCPUs (AMD EPYC).", "Our DFT code, range-separated hybrid single point, 2 runs (12 atoms): 78 s (18 k-points) and 87 s (30 k-points) on 16 vCPUs (AMD EPYC).", "Our DFT code, r²SCAN+SOC single point with band energies (12 atoms, 16 k-points, with a search for the band edges over many further k-points): 12 min on 16 vCPUs (AMD EPYC).", "Our DFT code, PBE-based global hybrid+SOC single point with band energies (12 atoms, 18 k-points, bands at 3 k-points): 4.6 min on 32 vCPUs (AMD EPYC)."]}}